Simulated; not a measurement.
{"material": "Fm-3m NiSi₂(111) on P-31c Ti₆O(0001)", "family": "joints between two conductors", "design": {"substrate": "Ti6O", "film": "NiSi2", "fit": 1}, "method": "One abrupt interface between two stoichiometric slabs in vacuum, at 0 K, with the film strained to the substrate. Indices are on the axes of each space group's standard setting. Each crystal was relaxed beforehand in r²SCAN+rVV10 in VASP. The learned potential PET-MAD ranked its faces and endings, and with D3 chose the arrangement, and but for magnetic metals and some other magnets set the film's thinning and inner displacements and each slab's far face, which DFT holds as they are. r²SCAN+rVV10 in our DFT code (PAW, 480 eV, dipole correction) relaxed up to 6 Å on each side of the interface, and the same atoms of each slab alone, for up to three pairs of endings. The values are those of the pair with the highest work of separation less the cost of its two cuts, which is the potential's less what the bare slabs gain in DFT.", "check_against_measurements": {"summary": "The works were compared with published values for 30 pairs. The 6 pairs of solid elements, whose values rest on estimated surface energies, were 0.27 J/m² off (root mean square), but the 24 of a metal on a carbide, nitride or boride, mostly measured as liquid drops and then raised by 28% (the median by which the solid metals' calculated surface energies exceed their liquids' measured surface tensions), were 1.3 J/m² too high on average, and their differences hardly beat predicting none (1.15 against 1.26 J/m²). The work functions of 41 faces, nearly all of elements, were 0.31 eV off, and 0.11 eV too low on average. Works between other compounds, and the distance, are unchecked. About a fifth of the library was added after this comparison: most of its magnets, ordered alloys and semimetals, every crystal of over 24 atoms, and those with Pr, Nd or a noble gas.", "properties": {"work of separation": {"bar": "missed, with an error in a change of 1.18 J/m², against a bar of 0.45 and 1.44 for predicting no change", "least_change_taken_as_resolved": "1.45 J/m²"}, "contact potential": {"bar": "missed, with an error in a change of 0.41 eV, against a bar of 0.30 and 0.82 for predicting no change", "least_change_taken_as_resolved": "0.45 eV"}}}, "warnings": ["Nothing tests how far the two crystals would react in time, or whether this interface could be grown. Other faces, endings or oxygen contents can give very different values."], "substrate": {"formula": "Ti6O", "space_group": "P-31c", "lattice_lengths_A": [5.097, 5.097, 9.437], "face": "(0001)", "cells_in_the_ending": 1, "outer_planes_before_relaxing": "Ti₃, Ti₃ at 2.2 Å", "on_the_relaxed_bare_face": "each element's outermost atom lies at a depth of 0.0 Å for Ti and 3.4 Å for O", "bare_work_function_eV": 4.65}, "film": {"formula": "NiSi2", "space_group": "Fm-3m", "lattice_lengths_A": [5.375, 5.375, 5.375], "face": "(111)", "cells_in_the_ending": 1, "outer_planes_before_relaxing": "Si, Ni at 0.8 Å, Si at 1.6 Å", "on_the_relaxed_bare_face": "each element's outermost atom lies at a depth of 0.0 Å for Si and 0.7 Å for Ni", "note": "The lattice lengths are the unstrained crystal's, and the bare levels the strained film's.", "bare_work_function_eV": 4.74}, "fit": "7 cells of NiSi₂(111) on 4 of Ti₆O(0001), with [12-3] along [11-20], in 90.0 Å² and 168 atoms; the film is strained by +1.4% and +1.4% in the plane and −0.7% along its normal", "values": {"work_of_separation_J_per_m2": 3.81, "shortest_distance_across_A": 2.42, "contact_potential_eV": 0.08}, "standard_errors": {}, "definitions": {"work_of_separation_J_per_m2": "The energy to part the interface into two relaxed slabs, with the film still strained.", "shortest_distance_across_A": "The shortest distance between an atom of the substrate and one of the film.", "contact_potential_eV": "The film's work function less the substrate's, on the bare faces that join."}, "search": ["the learned potential PET-MAD, with D3's dispersion, relaxed 48 placings of 2 pairs of endings, and has a work of separation of 4.27 J/m² for this one", "Ti₆O ends, before relaxing and in one cell of its face, in Ti₃, Ti₃ at 2.2 Å", "NiSi₂ ends, before relaxing and in one cell of its face, in Si, Ni at 0.8 Å, Si at 1.6 Å"], "other_endings": [], "bonding": "shortest distance across 2.42 Å (Si–Ti, the film's atom first); contacts within 1.17 times their covalent radii and 0.7 Å of both atoms' shortest: Si–Ti 28.9 per nm² at 2.42–3.07 Å, Ni–Ti 16.7 per nm² at 2.78–3.14 Å", "structure": {"cell_A": [[10.194, 0.0, 0.0], [-5.097, 8.829, 0.0], [0.0, 0.0, 38.4]], "symbols": "O Ti Ti Ti Ti Ti Ti O Ti Ti Ti Ti Ti Ti O Ti Ti Ti Ti Ti Ti O Ti Ti Ti Ti Ti Ti O Ti Ti Ti Ti Ti Ti O Ti Ti Ti Ti Ti Ti O Ti Ti Ti Ti Ti Ti O Ti Ti Ti Ti Ti Ti O Ti Ti Ti Ti Ti Ti O Ti Ti Ti Ti Ti Ti O Ti Ti Ti Ti Ti Ti O Ti Ti Ti Ti Ti Ti Si Ni Si Si Ni Si Si Ni Si Si Ni Si Si Ni Si Si Ni Si Si Ni Si Si Ni Si Si Ni Si Si Ni Si Si Ni Si Si Ni Si Si Ni Si Si Ni Si Si Ni Si Si Ni Si Si Ni Si Si Ni Si Si Ni Si Si Ni Si Si Ni Si Si Ni Si Si Ni Si Si Ni Si Si Ni Si Si Ni Si Si Ni Si Si Ni Si", "substrate_atoms": 84, "positions_from_the_learned_potential_A": [[2.54, 1.47, 6.59], [3.36, 2.89, 7.6], [3.37, 0.05, 7.6], [0.9, 1.46, 7.6], [-0.84, 1.48, 9.83], [-0.84, 4.4, 9.83], [1.68, 2.94, 9.82], [-0.0, 2.94, 11.04], [0.83, 1.48, 12.28], [0.85, 4.4, 12.28], [-1.68, 2.95, 12.28], [1.7, 2.91, 14.52], [-3.37, 8.83, 14.53], [4.23, 1.43, 14.51], [2.56, 1.42, 15.74], [3.42, 2.92, 16.82], [3.49, 0.05, 17.06], [0.89, 1.33, 16.99], [-0.72, 1.31, 19.35], [-0.67, 4.22, 19.23], [1.86, 2.83, 18.98], [-0.0, 5.88, 6.59], [0.82, 7.31, 7.6], [0.82, 4.46, 7.6], [-1.65, 5.88, 7.6], [-3.39, 5.9, 9.83], [-3.39, 8.81, 9.83], [-0.87, 7.35, 9.82], [-2.55, 7.36, 11.04], [-1.71, 5.9, 12.28], [-1.7, 8.81, 12.28], [-4.23, 7.36, 12.28], [-0.85, 7.34, 14.58], [-0.89, 4.47, 14.55], [1.66, 5.9, 14.53], [-0.04, 5.9, 15.79], [0.79, 7.36, 17.03], [0.83, 4.37, 16.84], [-1.66, 5.93, 17.22], [6.38, 5.94, 19.83], [-3.15, 8.72, 19.33], [-0.65, 7.21, 19.85], [7.64, 1.47, 6.59], [8.46, 2.89, 7.6], [8.47, 0.05, 7.6], [6.0, 1.46, 7.6], [4.25, 1.48, 9.83], [4.26, 4.4, 9.83], [6.78, 2.94, 9.82], [5.1, 2.94, 11.04], [5.93, 1.48, 12.28], [5.94, 4.4, 12.28], [3.42, 2.95, 12.28], [6.81, 2.93, 14.53], [6.81, 0.01, 14.54], [9.33, 1.49, 14.53], [7.65, 1.49, 15.74], [-1.63, 2.88, 17.0], [8.44, 0.02, 16.95], [5.98, 1.6, 16.95], [4.41, 1.72, 19.2], [4.14, 4.54, 18.9], [6.89, 3.14, 19.27], [5.09, 5.88, 6.59], [5.91, 7.31, 7.6], [5.92, 4.46, 7.6], [3.45, 5.88, 7.6], [1.7, 5.9, 9.83], [1.71, 8.81, 9.83], [4.23, 7.35, 9.82], [2.55, 7.36, 11.04], [3.38, 5.9, 12.28], [3.39, 8.81, 12.28], [0.87, 7.36, 12.28], [4.31, 7.38, 14.52], [4.29, 4.43, 14.52], [-3.4, 5.91, 14.55], [5.13, 5.91, 15.74], [5.93, 7.3, 17.1], [6.03, 4.5, 16.99], [3.36, 5.93, 16.8], [1.6, 5.7, 19.0], [6.76, 0.14, 19.22], [3.95, 7.33, 19.12], [5.39, 2.09, 31.81], [6.84, 3.77, 31.06], [4.66, 4.19, 30.37], [6.85, 3.76, 28.78], [4.66, 4.19, 28.01], [5.39, 2.08, 27.28], [4.65, 4.19, 25.7], [5.37, 2.09, 24.96], [6.86, 3.77, 24.28], [5.37, 2.08, 22.66], [6.93, 3.73, 22.03], [4.85, 3.95, 21.13], [2.48, 4.61, 31.81], [3.93, 6.29, 31.06], [1.75, 6.71, 30.37], [3.93, 6.29, 28.78], [1.75, 6.71, 28.01], [2.48, 4.6, 27.28], [1.73, 6.68, 25.7], [2.48, 4.61, 24.93], [3.93, 6.26, 24.11], [2.49, 4.62, 22.55], [4.03, 6.18, 21.72], [1.86, 6.93, 21.1], [1.75, 0.83, 31.81], [3.2, 2.51, 31.06], [1.02, 2.93, 30.37], [3.2, 2.5, 28.78], [1.02, 2.92, 28.01], [1.75, 0.82, 27.28], [1.04, 2.93, 25.7], [1.77, 0.82, 24.97], [3.19, 2.51, 24.15], [1.71, 0.81, 22.66], [3.12, 2.52, 21.81], [0.81, 2.89, 21.19], [-0.44, 7.13, 31.81], [1.02, 8.81, 31.06], [3.93, 0.41, 30.37], [1.02, 8.81, 28.78], [3.93, 0.4, 28.01], [-0.44, 7.13, 27.28], [3.94, 0.4, 25.7], [-0.45, 7.11, 24.95], [1.0, 8.81, 24.24], [-0.47, 7.15, 22.65], [6.03, 0.01, 21.95], [3.82, 0.4, 21.27], [-1.17, 3.35, 31.81], [0.29, 5.03, 31.06], [-1.89, 5.45, 30.37], [0.29, 5.03, 28.78], [-1.89, 5.45, 28.01], [-1.16, 3.34, 27.28], [-1.9, 5.45, 25.7], [-1.13, 3.37, 24.99], [0.32, 5.04, 24.14], [-1.11, 3.37, 22.69], [0.36, 5.14, 21.79], [-1.85, 5.37, 21.26], [3.2, 8.39, 31.81], [-0.44, 1.25, 31.06], [7.57, 1.67, 30.37], [-0.44, 1.24, 28.78], [7.57, 1.66, 28.01], [3.21, 8.39, 27.28], [7.58, 1.66, 25.7], [3.19, 8.34, 24.96], [-0.44, 1.24, 24.35], [3.18, 8.35, 22.64], [-0.49, 1.21, 22.13], [7.6, 1.63, 21.22], [6.12, 5.87, 31.81], [-2.62, 7.55, 31.06], [5.39, 7.97, 30.37], [-2.62, 7.55, 28.78], [5.39, 7.97, 28.01], [6.12, 5.87, 27.28], [5.39, 7.96, 25.7], [6.1, 5.88, 24.96], [-2.64, 7.55, 24.19], [6.13, 5.83, 22.65], [-2.68, 7.52, 21.88], [5.32, 8.09, 21.15]], "relaxed_positions_A": [[2.54, 1.47, 6.59], [3.36, 2.89, 7.6], [3.37, 0.05, 7.6], [0.9, 1.46, 7.6], [-0.84, 1.48, 9.83], [-0.84, 4.4, 9.83], [1.68, 2.94, 9.82], [-0.0, 2.94, 11.04], [0.83, 1.48, 12.28], [0.85, 4.4, 12.28], [-1.68, 2.95, 12.28], [1.72, 2.88, 14.51], [-3.36, 8.8, 14.51], [4.25, 1.4, 14.5], [2.57, 1.38, 15.74], [3.42, 2.88, 16.8], [3.52, 0.02, 17.11], [0.9, 1.33, 16.99], [-0.71, 1.35, 19.37], [-0.61, 4.24, 19.18], [1.92, 2.76, 19.0], [-0.0, 5.88, 6.59], [0.82, 7.31, 7.6], [0.82, 4.46, 7.6], [-1.65, 5.88, 7.6], [-3.39, 5.9, 9.83], [-3.39, 8.81, 9.83], [-0.87, 7.35, 9.82], [-2.55, 7.36, 11.04], [-1.71, 5.9, 12.28], [-1.7, 8.81, 12.28], [-4.23, 7.36, 12.28], [-0.84, 7.32, 14.56], [-0.89, 4.45, 14.54], [1.66, 5.87, 14.52], [-0.03, 5.87, 15.8], [0.81, 7.3, 17.07], [0.88, 4.35, 16.86], [-1.66, 5.93, 17.2], [6.28, 5.96, 19.9], [-3.23, 8.68, 19.28], [-0.67, 7.3, 19.77], [7.64, 1.47, 6.59], [8.46, 2.89, 7.6], [8.47, 0.05, 7.6], [6.0, 1.46, 7.6], [4.25, 1.48, 9.83], [4.26, 4.4, 9.83], [6.78, 2.94, 9.82], [5.1, 2.94, 11.04], [5.93, 1.48, 12.28], [5.94, 4.4, 12.28], [3.42, 2.95, 12.28], [6.82, 2.91, 14.51], [6.82, -0.01, 14.53], [9.34, 1.48, 14.52], [7.66, 1.46, 15.74], [-1.66, 2.86, 17.02], [8.49, 0.01, 16.95], [6.0, 1.6, 16.97], [4.46, 1.67, 19.22], [4.21, 4.43, 18.82], [6.91, 3.23, 19.3], [5.09, 5.88, 6.59], [5.91, 7.31, 7.6], [5.92, 4.46, 7.6], [3.45, 5.88, 7.6], [1.7, 5.9, 9.83], [1.71, 8.81, 9.83], [4.23, 7.35, 9.82], [2.55, 7.36, 11.04], [3.38, 5.9, 12.28], [3.39, 8.81, 12.28], [0.87, 7.36, 12.28], [4.32, 7.36, 14.5], [4.28, 4.42, 14.51], [-3.38, 5.88, 14.53], [5.14, 5.9, 15.72], [5.94, 7.25, 17.1], [6.09, 4.46, 16.94], [3.39, 5.93, 16.82], [1.67, 5.65, 19.05], [6.81, 0.13, 19.18], [3.98, 7.32, 19.12], [5.36, 2.13, 31.87], [6.81, 3.81, 31.13], [4.63, 4.23, 30.43], [6.82, 3.81, 28.85], [4.63, 4.23, 28.07], [5.36, 2.13, 27.34], [4.62, 4.24, 25.76], [5.35, 2.14, 25.02], [6.82, 3.82, 24.3], [5.34, 2.14, 22.7], [6.87, 3.8, 22.04], [4.76, 4.04, 21.15], [2.45, 4.66, 31.87], [3.9, 6.34, 31.13], [1.72, 6.76, 30.43], [3.9, 6.33, 28.85], [1.72, 6.75, 28.07], [2.45, 4.65, 27.34], [1.71, 6.73, 25.76], [2.45, 4.65, 24.98], [3.89, 6.3, 24.15], [2.45, 4.66, 22.59], [3.95, 6.26, 21.79], [1.79, 6.98, 21.12], [1.72, 0.87, 31.87], [3.17, 2.55, 31.13], [0.99, 2.97, 30.43], [3.18, 2.55, 28.85], [0.99, 2.97, 28.07], [1.72, 0.87, 27.34], [1.02, 2.97, 25.76], [1.75, 0.85, 25.03], [3.16, 2.55, 24.21], [1.68, 0.85, 22.72], [3.11, 2.54, 21.89], [0.83, 2.98, 21.21], [-0.47, 7.18, 31.87], [0.99, 8.86, 31.13], [3.9, 0.45, 30.43], [0.99, 8.85, 28.85], [3.9, 0.45, 28.07], [-0.47, 7.17, 27.34], [3.92, 0.44, 25.77], [-0.49, 7.17, 25.01], [0.95, 8.85, 24.25], [-0.51, 7.19, 22.7], [5.97, 0.07, 21.94], [3.73, 0.43, 21.28], [-1.19, 3.39, 31.87], [0.26, 5.08, 31.13], [-1.92, 5.5, 30.43], [0.26, 5.07, 28.85], [-1.92, 5.49, 28.07], [-1.19, 3.39, 27.34], [-1.93, 5.5, 25.77], [-1.16, 3.43, 25.04], [0.28, 5.09, 24.19], [-1.16, 3.43, 22.72], [0.3, 5.19, 21.84], [-1.87, 5.39, 21.18], [3.17, 8.44, 31.87], [-0.47, 1.29, 31.13], [7.54, 1.71, 30.43], [-0.47, 1.29, 28.85], [7.54, 1.71, 28.07], [3.18, 8.43, 27.34], [7.55, 1.71, 25.75], [3.14, 8.39, 25.0], [-0.47, 1.29, 24.37], [3.14, 8.42, 22.66], [-0.5, 1.3, 22.14], [7.57, 1.67, 21.23], [6.09, 5.92, 31.87], [-2.65, 7.6, 31.13], [5.36, 8.02, 30.43], [-2.65, 7.59, 28.85], [5.36, 8.01, 28.07], [6.09, 5.91, 27.34], [5.35, 8.01, 25.76], [6.07, 5.92, 25.02], [-2.67, 7.58, 24.22], [6.07, 5.88, 22.71], [-2.71, 7.53, 21.9], [5.27, 8.14, 21.17]], "largest_force_eV_per_A": 0.055}, "run_times": ["structure search with the learned potential PET-MAD and D3 (168 atoms): 311 s on 16 vCPUs (AMD EPYC).", "r²SCAN+rVV10 relaxation of a slab in our DFT code, 3 runs (84 to 168 atoms): 91 to 318 s each on 16 vCPUs (Intel Xeon).", "r²SCAN+rVV10 single point of a slab in our DFT code, 3 runs (84 to 168 atoms): 90 to 377 s each on 16 vCPUs (AMD EPYC, Intel Xeon)."]}